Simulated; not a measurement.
{"formula": "Rb2ReF7", "space_group": "C2/c", "property": "magnetic ground state among collinear orders", "method": {"name": "r²SCAN", "program": "dft", "known_error": "On insulators without a U in our tests, it told rightly whether a magnet has a net moment or is an antiferromagnet in 124 of 135, missed measured ordered moments by 0.4 μB on average, and gave an order to 9 of 22 that really have none. Its competing phases and elements may have used any of our builds. Put on one zero, their energies agreed within 0.13 meV per atom in nine of ten, but about one magnetic run in fifty ended in another state."}, "notes": ["The moments are spins alone, and a site's is that within a sphere whose radius is about 0.4 of its atom's shortest bond. That holds only a third to three quarters of a 4d or 5d ion's spin.", "A label such as F1 counts that element's sites, in the structure's order.", "The values with spin–orbit coupling rest on a further run, with no atom moved and the spins started along c. All the others leave it out.", "With spin–orbit coupling a gap in r²SCAN is usually too narrow, so it needn't be nearer the real one than the gap without.", "The magnetic orders were compared without spin–orbit coupling, which is strong on Re, and can change which is lowest."], "caution": "Some of these results are doubtful; see the notes after them.", "values": {"magnetic_order": "antiferromagnetic", "kind_of_order_is_decided_in_this_method": false, "net_moment_μB_per_formula_unit": 0.0, "site_moments_μB": {"Re": [0.98, -0.98], "F1": [0.03, -0.03], "F2": [0.03, -0.03], "F3": [0.08, -0.08], "F4": [0.04, -0.04]}, "with_spin_orbit": {"sizes_of_spin_moments_μB": {"Re": 0.96}}, "without_it_on_the_same_k_points": {"sizes_of_spin_moments_μB": {"Re": 0.98}}, "list_of_orders": [{"order": "spins opposed in none of the Re–Re pairs at 5.09 Å and all at 5.79 Å", "energy_meV_per_magnetic_atom": -0.3}, {"order": "the ground state's order (spins opposed in all of the Re–Re pairs at 5.09 Å and all at 5.79 Å)", "energy_meV_per_magnetic_atom": -0.2}, {"order": "spins opposed in none of the Re–Re pairs at 5.09 Å and half at 5.79 Å", "energy_meV_per_magnetic_atom": -0.2}, {"order": "spins opposed in half of the Re–Re pairs at 5.09 Å and all at 5.79 Å", "energy_meV_per_magnetic_atom": -0.2}, {"order": "parallel spins", "energy_meV_per_magnetic_atom": 0}]}, "structure": {"cell": {"a": 14.236, "b": 6.374, "c": 10.276, "beta": 134.67}, "sites": [["Rb", "8f", 0.1595, 0.1845, 0.2383], ["Re", "4e", 0, 0.7087, 0.25], ["F", "4e", 0, 0.4036, 0.25], ["F", "8f", 0.0828, 0.0414, 0.9073], ["F", "8f", 0.0937, 0.2976, 0.6753], ["F", "8f", 0.1597, 0.3833, 0.9921]], "relaxed_in": "r²SCAN", "starting_structure": "a calculated one from the Alexandria database"}, "ground_state": {"method": "r²SCAN", "program": "dft", "energy_above_hull_meV_per_atom": 17}, "notes_on_the_results": {"notes": ["By their coarse meshes of k-points, the list's energies can be several meV off.", "The lowest orders that were compared lie within 1 meV per magnetic atom of each other, so in this method the crystal would order only below about 10 K, if at all, unless other pairs of spins couple more strongly.", "The crystal lies 17 meV per atom above another structure of this formula, one built by analogy with a form of Rb₂TaF₇, in space group Pmmn.", "The magnetic order is undecided, since the lowest states are too close to rank with confidence. One of them has a net moment of 2.0 μB per formula unit, and the values are for another. Spins are opposed in all of the Re–Re pairs at 5.09 Å and in all at 5.79 Å. The spins form alternating (001) layers, 3.7 Å apart.", "This is the lowest state found from ten collinear starts. The list's distances and energies, per Re, are from rougher runs with fewer k-points, on the structure relaxed from parallel spins. With the full k-points, and relaxed only where that promised a gain, this state lies 0.2 meV per Re below parallel spins. Relaxing this order promised next to no gain, so its structure is the one to which the parallel start relaxed. The order that is lowest in the list has no final run to set against this one, so the pattern of the opposed spins is in doubt. The list leaves out further states, from −0.1 up.", "Without a U, the gap in r²SCAN of a compound with moments on an open d shell can be several times too narrow."]}}